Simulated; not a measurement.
{"formula": "BaCaGaF7", "space_group": "P2/c", "property": "Bader charges", "method": {"name": "r²SCAN, with Bader's analysis of the density", "program": "our DFT code", "known_error": "In our tests on over 100 crystals, our DFT code's and VASP's mean charges of an element differed by 0.01 e in the median, and by about 0.3 e at most, in perchlorates, where our DFT code's match a calculation with all the electrons."}, "notes": ["A Bader charge is not an oxidation state: in a salt it's usually smaller, and in an alloy it also counts how the atoms share the space.", "Our own script averages the atoms' charges, and gives any maximum of the density on a bond between two like atoms of a non-metal or metalloid to those atoms.", "The remaining notes are on the crystal's structure and ground state.", "The gap of a halide in r²SCAN is typically 25 to 35% too narrow, by our tests."], "structure": {"cell": {"a": 5.4, "b": 5.417, "c": 19.563, "beta": 103.68}, "sites": [["Ba", "4g", 0.1806, 0.2389, 0.4318], ["Ca", "2e", 0, 0.676, 0.25], ["Ca", "2f", 0.5, 0.2061, 0.25], ["Ga", "4g", 0.3203, 0.2268, 0.6193], ["F", "4g", 0.004, 0.2834, 0.942], ["F", "4g", 0.1525, 0.0255, 0.6773], ["F", "4g", 0.2325, 0.3688, 0.309], ["F", "4g", 0.2537, 0.4936, 0.6751], ["F", "4g", 0.3405, 0.0562, 0.064], ["F", "4g", 0.3756, 0.1317, 0.8163], ["F", "4g", 0.4699, 0.4102, 0.5611]], "relaxed_in": "r²SCAN", "starting_structure": "a calculated one from the Materials Project"}, "values": {"mean_charges_e": {"Ba": 1.76, "Ca": 1.7, "Ga": 2.18, "F": -0.81}, "mean_basin_volumes_Å3": {"Ba": 23.6, "Ca": 11.3, "Ga": 6.4, "F": 14.0}}, "ground_state": {"method": "r²SCAN", "program": "our DFT code", "energy_above_hull_meV_per_atom": 0, "magnetic_order": "none"}, "run_times": {"this_property": ["Our DFT code, r²SCAN single point with Bader charges (40 atoms, 72 k-points): 15 s on 16 vCPUs (AMD EPYC)."]}}